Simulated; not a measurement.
{"material": "amorphous SiO₂/largely crystalline HfO₂ with an oxide layer of 50% Ca and 50% Sm", "family": "dipole layers between amorphous silica and largely crystalline hafnia", "design": {"dopant": "Sm", "codopant": "Ca", "share": 50}, "added_cations_1e14_per_cm2": {"Ca": 3.63, "Sm": 3.63}, "method": "Learned potentials made this structure. NEP89 quenched the two films, and PET-MAD relaxed them, and then, with every mass set to 25 u, melted the middle of the stack at 5000 K, held it at 3200 K for 4.5 ps, cooled it to 1400 K in 9 ps and then to 100 K, and relaxed it. r²SCAN in our DFT code at 500 eV (PAW, Γ point, dipole correction) then relaxed it for up to 12 steps, towards 0.12 eV/Å. Atoms tagged 0 stayed where the potentials put them, and those tagged 2 moved as one body. The undoped stacks' and crystalline oxides' values were calculated beforehand in our DFT code, with the same PAW files. A threshold shift is the vacuum step of a blank, which is the same stack with a layer of HfO₂, less this stack's. The learned potential is poor for open 4f shells, so it melted Y in place of Sm, and only the DFT relaxation tells the two apart. There Sm is trivalent, with its 4f electrons held in the core, so their levels are left out of the gap.", "check_against_measurements": "This method missed its check: for six elements, differences between mean shifts were 0.32 V off, where 0.25 was allowed and predicting no change gives 0.44. That supports a large change's direction, and not its size. The other quantities are unchecked. No measured shift was compared for Ca. No measured shift was compared for Sm.", "limits": "There is no silicon channel, gate metal or fixed charge, and the layer was put at the interface by hand. The potentials have no explicit long-range electrostatics. PET-MAD's energies favour large dipoles more than r²SCAN's do, so it probably exaggerates differences between layers. The slab's free faces can set its gap. The melt's height is fixed by an assumed volume for each oxide, which the added thickness mostly repeats.", "note": "This is one small glass. Its step scatters from glass to glass by 0.6 to 1.2 V, depending on the layer, so only the mean of many is a prediction. A state's shares are as our DFT code divides it among the atoms, and another division would give other shares.", "caution": "Some of these results are doubtful; see the notes after them.", "zero_of_the_shifts": "The blank only adds HfO₂ to HfO₂, which should shift nothing, yet its vacuum step lies 0.26 ± 0.05 V from that of the stack with no layer, for an unknown cause. So the zero of these shifts is unsure by about that much, and those from the blank were mostly more negative than the measured ones.", "threshold_shift_of_all_cells_V": {"mean": -0.645, "standard_error": 0.078, "cells": 128, "mean_from_the_stack_with_no_layer": -0.38}, "r2SCAN": {"vacuum_step_hafnia_less_silica_eV": -0.686, "slab_gap_eV": 3.918, "highest_filled_state_shares": {"O": 0.95, "Si": 0.0, "Hf": 0.05, "Sm": 0.0, "Ca": 0.0}, "lowest_empty_state_shares": {"O": 0.37, "Si": 0.0, "Hf": 0.45, "Sm": 0.01, "Ca": 0.17}, "threshold_shift_V": -0.485, "largest_force_left_eV_per_angstrom": 0.472, "dopants": {"Ca": {"effective_coordination_number": 4.26, "oxygen_bond_angstrom": 2.288, "share_of_its_oxygens_on_Si": 0.5, "share_of_its_oxygens_on_Hf": 0.44}, "Sm": {"effective_coordination_number": 5.95, "oxygen_bond_angstrom": 2.339, "share_of_its_oxygens_on_Si": 0.64, "share_of_its_oxygens_on_Hf": 0.64}}, "Si_O_Si_bridges": 40, "oxygens_on_one_Si": 17, "O_O_bonds": 0}, "structure_from_the_learned_potentials": {"cell_angstrom": [10.5, 10.5, 28.0], "elements": "O O O O O Si Si O O O O O O O Si O O Si O O O Si Si Si Si O O Si O O O Si O Si O O O O O O O Si O O O Si O Si O O Si Si O O Si O Si O O Si Si O O O Si O Si O O Si O Si Hf Hf Hf Hf Hf O O O O Hf O O Hf O Hf Hf Hf O O O O Hf O Hf O O O O O O O O O O O O O O O Hf Hf O Hf O Hf O O O Hf O Hf O O O O Hf O Hf O Hf Hf Hf O O O O O O O O O Hf Sm O O Ca O O O O Sm Ca O Ca Sm O O Ca Sm O", "tags": "111011110011111000011110100010110000011011011000010000010010110001100001212121212122212122111222111222212211211212212212111122111111212212212211111111111111111111", "positions_angstrom": [[5.205, 0.434, 10.331], [2.302, 8.796, 10.581], [2.098, 4.826, 9.882], [6.349, 4.383, 5.485], [6.784, 9.09, 8.995], [2.247, 9.687, 11.979], [1.363, 4.043, 11.185], [3.008, 0.615, 11.733], [3.03, 7.819, 5.838], [0.044, 4.913, 8.216], [10.369, 0.381, 9.6], [6.614, 6.532, 9.155], [5.045, 8.461, 10.991], [2.2, 3.84, 12.602], [3.685, 1.001, 10.314], [4.617, 9.996, 6.006], [5.6, 1.878, 5.492], [1.66, 4.864, 8.272], [2.139, 3.711, 7.24], [2.843, 8.016, 15.58], [1.372, 10.162, 15.321], [5.876, 5.101, 13.331], [2.49, 9.316, 9.037], [7.954, 4.515, 5.75], [1.815, 8.791, 14.531], [3.749, 8.804, 8.186], [10.024, 2.492, 7.171], [2.183, 3.877, 5.619], [6.497, 3.023, 9.632], [4.959, 3.397, 7.565], [2.793, 2.53, 14.984], [6.712, 3.537, 11.137], [3.728, 3.622, 5.189], [8.817, 10.15, 5.886], [9.662, 0.844, 5.154], [1.021, 2.878, 5.024], [1.15, 9.013, 8.184], [5.474, 4.345, 11.863], [0.588, 7.732, 14.46], [2.187, 6.271, 7.677], [10.482, 4.715, 11.633], [1.709, 3.391, 14.115], [5.723, 0.973, 7.964], [9.585, 8.478, 9.724], [2.729, 0.402, 9.152], [6.803, 7.678, 8.036], [1.872, 5.429, 5.21], [10.202, 9.527, 8.668], [5.679, 7.827, 6.867], [1.528, 4.53, 15.279], [5.149, 3.364, 5.937], [10.038, 2.383, 5.543], [9.385, 9.998, 7.387], [8.171, 4.303, 7.365], [5.798, 0.552, 6.382], [4.01, 2.478, 9.751], [9.48, 3.697, 8.113], [8.848, 3.365, 5.003], [7.936, 4.544, 11.284], [4.233, 8.568, 6.672], [6.048, 9.524, 10.425], [9.275, 2.916, 9.488], [7.244, 10.468, 6.002], [8.555, 5.945, 5.233], [9.135, 7.288, 5.952], [1.159, 2.558, 10.499], [5.321, 2.375, 8.747], [8.223, 7.359, 7.311], [0.26, 7.228, 6.13], [1.817, 6.752, 6.165], [8.934, 8.699, 5.151], [10.219, 1.855, 10.281], [0.951, 1.218, 22.56], [4.807, 4.646, 18.778], [3.546, 2.968, 21.476], [10.122, 0.872, 15.466], [8.794, 6.468, 21.452], [3.5, 3.039, 19.341], [2.429, 4.717, 21.18], [7.433, 8.763, 18.335], [7.674, 4.719, 21.168], [8.95, 7.751, 14.59], [4.916, 2.972, 22.949], [7.358, 9.962, 22.986], [6.21, 1.216, 22.572], [5.024, 8.737, 17.135], [3.546, 6.47, 21.473], [4.793, 2.91, 15.466], [8.792, 9.968, 21.451], [2.103, 2.966, 22.997], [6.071, 3.026, 19.002], [7.134, 7.299, 15.494], [4.068, 6.491, 19.277], [6.211, 4.718, 22.569], [10.161, 2.968, 22.927], [0.955, 4.716, 22.562], [0.552, 1.928, 16.851], [9.122, 9.411, 15.696], [9.427, 6.216, 15.84], [4.956, 1.224, 20.99], [4.956, 8.218, 20.989], [7.36, 6.468, 22.983], [2.101, 6.468, 22.989], [3.812, 10.047, 19.281], [7.675, 8.217, 21.165], [10.203, 1.221, 20.971], [6.166, 0.884, 17.571], [6.246, 5.983, 17.883], [10.204, 8.222, 20.972], [8.72, 4.229, 17.269], [4.819, 4.553, 14.423], [6.212, 8.216, 22.567], [5.626, 7.795, 18.711], [7.359, 2.969, 22.985], [0.955, 8.219, 22.56], [8.519, 1.293, 14.184], [3.544, 9.971, 21.472], [4.915, 9.971, 22.944], [1.172, 8.165, 17.716], [2.1, 9.969, 22.993], [6.822, 0.692, 13.341], [9.064, 6.35, 19.296], [4.64, 1.362, 18.852], [3.418, 1.428, 17.226], [10.162, 6.469, 22.927], [4.915, 6.47, 22.949], [8.922, 2.932, 19.368], [2.104, 3.127, 16.993], [8.576, 0.937, 16.933], [9.892, 4.638, 18.878], [7.375, 4.819, 14.054], [7.49, 5.41, 16.149], [8.792, 2.969, 21.452], [7.635, 2.52, 17.809], [2.428, 1.22, 21.177], [10.203, 4.716, 20.974], [1.135, 4.715, 17.934], [2.43, 8.222, 21.179], [4.954, 4.723, 20.99], [0.318, 2.526, 14.082], [10.159, 9.974, 22.926], [7.674, 1.218, 21.174], [5.321, 1.588, 14.172], [7.182, 9.85, 16.636], [9.002, 3.315, 12.919], [8.858, 7.825, 12.622], [6.564, 3.478, 16.326], [9.724, 8.32, 18.647], [0.758, 9.856, 12.52], [9.503, 1.522, 11.656], [7.048, 2.357, 12.174], [3.927, 4.177, 17.028], [1.178, 6.465, 16.295], [5.027, 8.037, 14.564], [7.138, 10.012, 11.612], [4.978, 6.389, 10.683], [2.789, 9.539, 17.302], [2.911, 8.924, 13.278], [6.509, 9.754, 14.732], [8.896, 6.399, 10.677], [9.362, 9.686, 11.549], [5.6, 6.616, 12.974]]}, "structure_after_r2SCAN": {"cell_angstrom": [10.5, 10.5, 28.0], "elements": "O O O O O Si Si O O O O O O O Si O O Si O O O Si Si Si Si O O Si O O O Si O Si O O O O O O O Si O O O Si O Si O O Si Si O O Si O Si O O Si Si O O O Si O Si O O Si O Si Hf Hf Hf Hf Hf O O O O Hf O O Hf O Hf Hf Hf O O O O Hf O Hf O O O O O O O O O O O O O O O Hf Hf O Hf O Hf O O O Hf O Hf O O O O Hf O Hf O Hf Hf Hf O O O O O O O O O Hf Sm O O Ca O O O O Sm Ca O Ca Sm O O Ca Sm O", "tags": "111011110011111000011110100010110000011011011000010000010010110001100001212121212122212122111222111222212211211212212212111122111111212212212211111111111111111111", "positions_angstrom": [[5.244, 0.45, 10.351], [2.248, 8.731, 10.531], [2.156, 4.797, 9.863], [6.349, 4.383, 5.485], [6.775, 9.094, 8.948], [2.393, 9.529, 11.955], [1.462, 3.915, 11.143], [3.027, 0.512, 11.728], [3.03, 7.819, 5.838], [0.044, 4.913, 8.216], [10.407, 0.362, 9.57], [6.634, 6.529, 9.149], [4.914, 8.473, 10.815], [2.302, 3.508, 12.519], [3.709, 0.982, 10.324], [4.617, 9.996, 6.006], [5.6, 1.878, 5.492], [1.66, 4.864, 8.272], [2.139, 3.711, 7.24], [2.681, 7.719, 15.331], [1.257, 9.845, 15.242], [6.028, 5.226, 13.155], [2.489, 9.307, 9.022], [7.954, 4.515, 5.75], [1.658, 8.571, 14.25], [3.749, 8.804, 8.186], [10.024, 2.492, 7.171], [2.183, 3.877, 5.619], [6.524, 3.048, 9.565], [4.959, 3.397, 7.565], [2.903, 2.206, 14.914], [6.792, 3.509, 11.078], [3.728, 3.622, 5.189], [8.817, 10.15, 5.886], [9.662, 0.844, 5.154], [1.021, 2.878, 5.024], [1.15, 9.013, 8.184], [5.544, 4.309, 11.823], [0.492, 7.413, 14.226], [2.187, 6.271, 7.677], [10.6, 4.566, 11.641], [1.762, 2.972, 14.007], [5.723, 0.973, 7.964], [9.566, 8.47, 9.688], [2.758, 0.383, 9.164], [6.803, 7.678, 8.036], [1.872, 5.429, 5.21], [10.202, 9.527, 8.668], [5.679, 7.827, 6.867], [1.463, 4.127, 15.094], [5.149, 3.364, 5.937], [10.038, 2.383, 5.543], [9.385, 9.998, 7.387], [8.171, 4.303, 7.365], [5.798, 0.552, 6.382], [4.028, 2.465, 9.766], [9.48, 3.697, 8.113], [8.848, 3.365, 5.003], [7.99, 4.541, 11.241], [4.233, 8.568, 6.672], [6.022, 9.491, 10.374], [9.278, 2.896, 9.479], [7.244, 10.468, 6.002], [8.555, 5.945, 5.233], [9.135, 7.288, 5.952], [1.238, 2.503, 10.321], [5.326, 2.374, 8.744], [8.223, 7.359, 7.311], [0.26, 7.228, 6.13], [1.817, 6.752, 6.165], [8.934, 8.699, 5.151], [10.27, 1.841, 10.223], [0.949, 0.769, 22.336], [4.827, 4.306, 18.596], [3.544, 2.52, 21.251], [10.074, 0.577, 15.319], [8.792, 6.019, 21.228], [3.509, 2.657, 19.123], [2.428, 4.268, 20.956], [7.263, 8.457, 18.18], [7.672, 4.27, 20.943], [8.902, 7.396, 14.382], [4.915, 2.524, 22.725], [7.357, 9.514, 22.761], [6.209, 0.768, 22.347], [4.933, 8.346, 16.821], [3.545, 6.021, 21.248], [4.782, 3.143, 15.097], [8.79, 9.519, 21.227], [2.101, 2.517, 22.772], [6.051, 2.619, 18.752], [7.106, 7.213, 15.464], [3.993, 6.104, 19.077], [6.209, 4.269, 22.345], [10.159, 2.519, 22.703], [0.954, 4.267, 22.338], [0.431, 1.69, 16.691], [8.989, 9.148, 15.266], [9.363, 5.987, 15.809], [4.954, 0.776, 20.766], [4.954, 7.77, 20.764], [7.358, 6.019, 22.759], [2.1, 6.02, 22.765], [4.127, 9.437, 19.061], [7.674, 7.769, 20.94], [10.201, 0.773, 20.746], [6.076, 0.536, 17.261], [6.2, 5.669, 17.753], [10.202, 7.773, 20.748], [8.685, 3.853, 17.034], [4.884, 4.946, 14.321], [6.211, 7.767, 22.343], [5.418, 7.639, 18.579], [7.357, 2.52, 22.761], [0.953, 7.77, 22.336], [8.469, 1.106, 14.052], [3.542, 9.522, 21.248], [4.913, 9.522, 22.72], [1.04, 7.747, 17.646], [2.099, 9.52, 22.769], [6.721, 0.644, 13.232], [9.019, 5.887, 19.076], [4.665, 0.946, 18.631], [3.133, 0.905, 17.335], [10.16, 6.02, 22.702], [4.913, 6.021, 22.724], [8.864, 2.488, 19.12], [2.123, 2.67, 16.965], [8.52, 0.496, 16.781], [9.869, 4.181, 18.657], [7.436, 4.839, 13.959], [7.44, 5.242, 16.148], [8.79, 2.52, 21.228], [7.59, 2.146, 17.539], [2.426, 0.772, 20.953], [10.202, 4.268, 20.75], [1.15, 4.278, 17.832], [2.428, 7.773, 20.955], [4.952, 4.274, 20.765], [0.423, 2.058, 13.923], [10.157, 9.525, 22.702], [7.673, 0.769, 20.95], [5.304, 1.798, 13.814], [7.081, 9.437, 16.363], [9.085, 3.267, 12.953], [8.828, 7.618, 12.428], [6.524, 3.273, 16.093], [9.56, 7.871, 18.439], [0.934, 9.551, 12.682], [9.65, 1.479, 11.626], [7.18, 2.272, 12.012], [3.887, 3.855, 16.842], [1.172, 6.11, 16.106], [4.898, 7.811, 14.457], [7.123, 9.894, 11.556], [4.924, 6.369, 10.578], [2.66, 9.147, 17.139], [3.038, 8.688, 13.186], [6.219, 9.698, 14.546], [8.82, 6.388, 10.498], [9.406, 9.63, 11.606], [5.867, 6.72, 12.671]]}, "notes_on_the_results": {"known_limit": "Where our DFT code holds a lanthanide's 4f shell in the core, it uses pslibrary's PAW files with an added f projector. That projector was set by agreement with VASP, so a repeat in VASP isn't wholly independent. "}, "run_times": ["melt and quench of 2 cells with the learned potential PET-MAD, 64 runs (162 atoms): 2,143 to 5,808 s each on 4 vCPUs (AMD EPYC, Intel Xeon).", "r²SCAN relaxation in our DFT code, 128 runs (162 atoms): 126 to 911 s each on 16 vCPUs (AMD EPYC, Intel Xeon).", "HSE06 single point in our DFT code, 4 runs (162 atoms): 661 to 1,191 s each on 16 vCPUs (AMD EPYC, Intel Xeon)."]}